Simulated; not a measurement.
{"material": "amorphous SiO₂/largely crystalline HfO₂ with an oxide layer of Sc", "family": "dipole layers between amorphous silica and largely crystalline hafnia", "design": {"dopant": "Sc", "codopant": null, "share": 50}, "added_cations_1e14_per_cm2": {"Sc": 7.26}, "method": "Learned potentials made this structure. NEP89 quenched the two films, and PET-MAD relaxed them, and then, with every mass set to 25 u, melted the middle of the stack at 5000 K, held it at 3200 K for 4.5 ps, cooled it to 1400 K in 9 ps and then to 100 K, and relaxed it. r²SCAN at 500 eV (PAW, Γ point, dipole correction) then relaxed it for up to 12 steps, towards 0.12 eV/Å. Atoms tagged 0 stayed where the potentials put them, and those tagged 2 moved as one body. The undoped stacks' and crystalline oxides' values were calculated beforehand in the DFT code, with the same PAW files. A threshold shift is the vacuum step of a blank, which is the same stack with a layer of HfO₂, less this stack's.", "check_against_measurements": "This method missed its check: for six elements, differences between mean shifts were 0.32 V off, where 0.25 was allowed and predicting no change gives 0.44. That supports a large change's direction, and not its size. The other quantities are unchecked. Measured with Sc alone, in other stacks: −0.05 V for a whole film of its oxide, with fixed charge taken out (Adachi et al., ECS Transactions 11(4), 157, 2007).", "limits": "There is no silicon channel, gate metal or fixed charge, and the layer was put at the interface by hand. The potentials have no explicit long-range electrostatics. PET-MAD's energies favour large dipoles more than r²SCAN's do, so it probably exaggerates differences between layers. The slab's free faces can set its gap. The melt's height is fixed by an assumed volume for each oxide, which the added thickness mostly repeats.", "note": "This is one small glass. Its step scatters from glass to glass by 0.6 to 1.2 V, depending on the layer, so only the mean of many is a prediction. A state's shares are as the DFT code divides it among the atoms, and another division would give other shares.", "zero_of_the_shifts": "The blank only adds HfO₂ to HfO₂, which should shift nothing, yet its vacuum step lies 0.26 ± 0.05 V from that of the stack with no layer, for an unknown cause. So the zero of these shifts is unsure by about that much, and those from the blank were mostly more negative than the measured ones. This layer's mean shift is negative from the blank and positive from the stack with no layer, so the calculation doesn't show which way it moves a threshold.", "threshold_shift_of_all_cells_V": {"mean": -0.062, "standard_error": 0.065, "cells": 127, "mean_from_the_stack_with_no_layer": 0.209}, "r2SCAN": {"vacuum_step_hafnia_less_silica_eV": -1.278, "slab_gap_eV": 3.97, "highest_filled_state_shares": {"Si": 0.04, "O": 0.94, "Hf": 0.0, "Sc": 0.02}, "lowest_empty_state_shares": {"Si": 0.01, "O": 0.28, "Hf": 0.03, "Sc": 0.68}, "threshold_shift_V": -0.262, "largest_force_left_eV_per_angstrom": 0.057, "dopants": {"Sc": {"effective_coordination_number": 4.4, "oxygen_bond_angstrom": 2.049, "share_of_its_oxygens_on_Si": 0.69, "share_of_its_oxygens_on_Hf": 0.45}}, "Si_O_Si_bridges": 37, "oxygens_on_one_Si": 22, "O_O_bonds": 0}, "structure_from_the_learned_potentials": {"cell_angstrom": [10.5, 10.5, 29.0], "elements": "Si O Si O O O O Si Si Si O Si Si O O O O O Si O O O Si Si O O Si O O Si Si O Si O O O O O Si O O Si O O O O O Si Si O O O O Si Si O O O O O O Si Si O O O O Si O Si O O O Hf Hf O Hf Hf O Hf Hf O O O O O O O O O Hf Hf Hf O O O O O O O Hf Hf Hf Hf O O O O Hf O O O Hf O O Hf O O O O O Hf O O O O O Hf O O O O Hf O Hf Hf Hf Hf O O O O O Hf O O O Sc O Sc O Sc O Sc Sc Sc O O O O Sc O O Sc", "tags": "11111001000011011001110101010110000100111000010100101100000111001011101122211121121121111122211112121112121211111212221211212212111211111211122111111111111111111111", "positions_angstrom": [[6.345, 7.02, 9.614], [0.872, 1.828, 15.069], [2.516, 3.575, 10.668], [0.438, 10.189, 12.251], [7.307, 0.978, 9.649], [4.228, 0.771, 6.028], [3.615, 0.023, 8.383], [0.513, 6.765, 10.083], [8.544, 1.323, 6.144], [1.654, 8.799, 6.649], [7.317, 7.693, 6.126], [6.32, 3.353, 6.18], [10.374, 4.375, 11.978], [3.444, 0.985, 14.057], [10.498, 6.438, 8.57], [6.444, 6.333, 11.115], [1.439, 4.002, 11.754], [3.289, 8.769, 6.479], [4.272, 9.977, 6.998], [4.464, 10.487, 11.911], [8.047, 5.549, 15.636], [10.241, 5.781, 11.099], [1.027, 1.058, 5.86], [6.371, 2.317, 9.272], [3.034, 5.487, 8.045], [4.962, 1.705, 9.833], [7.544, 6.204, 6.768], [0.213, 8.279, 10.662], [8.376, 9.32, 8.009], [4.029, 10.097, 13.481], [3.515, 5.385, 14.474], [3.107, 3.1, 7.154], [0.102, 6.146, 6.99], [7.594, 2.522, 5.596], [7.888, 10.376, 5.728], [2.658, 9.162, 13.763], [9.104, 5.886, 6.461], [1.35, 9.315, 8.19], [7.71, 5.946, 14.077], [9.688, 0.043, 9.97], [2.141, 6.702, 10.158], [2.081, 4.222, 7.69], [1.308, 1.248, 7.465], [0.946, 4.78, 6.682], [2.177, 1.953, 5.082], [3.188, 2.307, 11.426], [8.712, 1.345, 7.789], [4.663, 1.559, 11.411], [7.343, 9.203, 6.729], [6.665, 4.953, 6.188], [6.466, 6.999, 13.981], [1.139, 9.95, 5.601], [5.788, 2.355, 12.305], [3.447, 6.012, 9.492], [8.544, 0.18, 8.913], [5.803, 9.532, 7.12], [6.145, 2.661, 7.659], [0.892, 7.412, 6.34], [7.179, 6.339, 8.347], [2.027, 6.112, 14.465], [1.733, 3.591, 9.208], [9.837, 1.17, 15.216], [2.012, 0.276, 8.577], [4.918, 3.121, 5.344], [3.765, 4.68, 10.447], [10.025, 1.533, 5.5], [1.697, 0.307, 10.146], [0.446, 9.907, 10.684], [6.664, 3.638, 10.146], [3.613, 2.255, 5.854], [4.728, 6.92, 9.284], [6.626, 8.53, 10.07], [2.056, 9.662, 22.07], [9.062, 7.991, 23.2], [0.322, 5.554, 21.592], [0.574, 6.072, 19.554], [8.938, 2.656, 20.984], [7.544, 5.627, 17.645], [9.071, 4.565, 22.097], [2.124, 2.895, 16.447], [5.568, 7.986, 19.454], [7.312, 6.746, 23.328], [6.993, 1.379, 17.001], [7.25, 1.169, 20.849], [5.56, 1.599, 22.774], [8.92, 9.742, 18.354], [7.549, 8.877, 15.764], [7.297, 4.613, 13.204], [7.298, 6.378, 19.615], [0.304, 7.817, 15.63], [3.803, 0.264, 22.607], [7.304, 0.263, 22.618], [5.559, 8.0, 23.193], [1.737, 9.86, 17.965], [3.786, 3.702, 20.559], [1.037, 2.272, 18.153], [0.586, 4.374, 16.41], [3.814, 9.186, 23.91], [5.654, 9.775, 18.26], [9.062, 1.595, 22.79], [9.328, 9.0, 16.45], [0.118, 0.493, 18.758], [3.728, 10.238, 17.838], [3.822, 5.558, 21.59], [3.675, 8.88, 19.508], [2.061, 1.599, 22.772], [9.005, 1.696, 19.197], [2.051, 7.092, 21.393], [5.734, 8.116, 15.587], [3.685, 1.216, 20.809], [9.788, 0.635, 16.734], [7.228, 9.012, 20.008], [2.137, 2.618, 21.075], [5.572, 4.572, 22.087], [5.762, 4.546, 17.476], [0.301, 0.261, 22.617], [5.553, 7.091, 21.388], [3.812, 6.744, 23.331], [9.039, 6.836, 13.678], [0.308, 9.181, 23.918], [3.973, 9.118, 16.224], [7.207, 0.566, 18.796], [7.302, 9.184, 23.918], [4.005, 6.268, 19.54], [2.071, 4.569, 22.088], [0.312, 6.74, 23.337], [7.28, 3.687, 20.588], [7.327, 5.556, 21.59], [0.314, 3.617, 20.466], [5.792, 7.162, 17.536], [8.711, 1.939, 14.414], [5.561, 9.664, 22.058], [3.965, 5.652, 17.608], [0.252, 8.851, 19.762], [0.378, 4.327, 18.438], [8.882, 8.015, 19.563], [5.496, 2.657, 20.991], [2.058, 7.994, 23.198], [2.617, 4.255, 18.001], [8.936, 4.428, 18.29], [0.558, 1.06, 20.724], [9.065, 7.088, 21.392], [9.056, 9.658, 22.072], [1.931, 7.843, 19.363], [3.645, 1.602, 17.026], [10.226, 4.546, 13.564], [3.472, 4.086, 15.489], [1.563, 0.428, 13.73], [4.287, 5.144, 13.125], [5.695, 4.554, 11.744], [8.019, 9.289, 12.454], [5.524, 2.541, 17.2], [5.319, 9.226, 13.878], [2.348, 7.862, 15.578], [7.913, 2.713, 12.765], [9.623, 8.699, 13.1], [4.205, 6.529, 15.527], [8.901, 7.285, 17.668], [9.351, 3.208, 11.559], [10.075, 10.119, 14.59], [6.422, 8.37, 12.073], [2.411, 7.081, 17.514], [5.645, 1.988, 19.066], [0.01, 5.748, 15.013]]}, "structure_after_r2SCAN": {"cell_angstrom": [10.5, 10.5, 29.0], "elements": "Si O Si O O O O Si Si Si O Si Si O O O O O Si O O O Si Si O O Si O O Si Si O Si O O O O O Si O O Si O O O O O Si Si O O O O Si Si O O O O O O Si Si O O O O Si O Si O O O Hf Hf O Hf Hf O Hf Hf O O O O O O O O O Hf Hf Hf O O O O O O O Hf Hf Hf Hf O O O O Hf O O O Hf O O Hf O O O O O Hf O O O O O Hf O O O O Hf O Hf Hf Hf Hf O O O O O Hf O O O Sc O Sc O Sc O Sc Sc Sc O O O O Sc O O Sc", "tags": "11111001000011011001110101010110000100111000010100101100000111001011101122211121121121111122211112121112121211111212221211212212111211111211122111111111111111111111", "positions_angstrom": [[6.352, 7.034, 9.602], [0.915, 1.883, 14.99], [2.534, 3.592, 10.651], [0.457, 10.194, 12.224], [7.311, 0.972, 9.654], [4.228, 0.771, 6.028], [3.615, 0.023, 8.383], [0.525, 6.763, 10.075], [8.544, 1.323, 6.144], [1.654, 8.799, 6.649], [7.317, 7.693, 6.126], [6.32, 3.353, 6.18], [10.41, 4.366, 11.939], [3.496, 0.998, 14.019], [10.498, 6.438, 8.57], [6.463, 6.332, 11.088], [1.489, 4.045, 11.754], [3.289, 8.769, 6.479], [4.272, 9.977, 6.998], [4.426, 10.502, 11.834], [8.09, 5.539, 15.549], [10.252, 5.77, 11.076], [1.027, 1.058, 5.86], [6.394, 2.315, 9.264], [3.034, 5.487, 8.045], [4.965, 1.742, 9.803], [7.544, 6.204, 6.768], [0.226, 8.274, 10.658], [8.376, 9.32, 8.009], [4.047, 10.108, 13.405], [3.549, 5.417, 14.415], [3.107, 3.1, 7.154], [0.102, 6.146, 6.99], [7.594, 2.522, 5.596], [7.888, 10.376, 5.728], [2.671, 9.199, 13.677], [9.104, 5.886, 6.461], [1.35, 9.315, 8.19], [7.749, 5.938, 13.993], [9.696, 0.037, 9.957], [2.153, 6.704, 10.156], [2.081, 4.222, 7.69], [1.308, 1.248, 7.465], [0.946, 4.78, 6.682], [2.177, 1.953, 5.082], [3.176, 2.303, 11.394], [8.712, 1.345, 7.789], [4.656, 1.57, 11.375], [7.343, 9.203, 6.729], [6.665, 4.953, 6.188], [6.511, 7.003, 13.926], [1.139, 9.95, 5.601], [5.776, 2.346, 12.28], [3.458, 6.021, 9.484], [8.544, 0.18, 8.913], [5.803, 9.532, 7.12], [6.145, 2.661, 7.659], [0.892, 7.412, 6.34], [7.179, 6.339, 8.347], [2.055, 6.119, 14.382], [1.73, 3.601, 9.206], [9.874, 1.23, 15.133], [2.012, 0.276, 8.577], [4.918, 3.121, 5.344], [3.791, 4.68, 10.418], [10.025, 1.533, 5.5], [1.697, 0.322, 10.14], [0.455, 9.901, 10.664], [6.737, 3.608, 10.16], [3.613, 2.255, 5.854], [4.734, 6.935, 9.278], [6.644, 8.54, 10.056], [2.103, 9.712, 21.946], [9.109, 8.04, 23.076], [0.37, 5.604, 21.468], [0.604, 6.127, 19.432], [8.982, 2.7, 20.868], [7.583, 5.661, 17.54], [9.118, 4.614, 21.974], [2.165, 2.928, 16.394], [5.611, 8.03, 19.332], [7.36, 6.795, 23.204], [7.021, 1.427, 16.872], [7.294, 1.218, 20.729], [5.607, 1.648, 22.65], [8.966, 9.785, 18.252], [7.608, 8.917, 15.644], [7.336, 4.605, 13.121], [7.342, 6.431, 19.499], [0.315, 7.86, 15.461], [3.85, 0.313, 22.483], [7.351, 0.312, 22.495], [5.606, 8.049, 23.07], [1.765, 9.876, 17.829], [3.839, 3.746, 20.456], [1.103, 2.308, 18.083], [0.625, 4.404, 16.332], [3.861, 9.235, 23.786], [5.695, 9.811, 18.13], [9.11, 1.644, 22.666], [9.37, 9.053, 16.349], [0.16, 0.529, 18.657], [3.765, 10.279, 17.735], [3.87, 5.607, 21.466], [3.712, 8.918, 19.388], [2.108, 1.648, 22.648], [9.051, 1.744, 19.082], [2.098, 7.141, 21.27], [5.777, 8.163, 15.506], [3.728, 1.253, 20.682], [9.809, 0.72, 16.656], [7.267, 9.056, 19.892], [2.186, 2.668, 20.951], [5.62, 4.621, 21.963], [5.802, 4.595, 17.387], [0.348, 0.31, 22.493], [5.6, 7.14, 21.264], [3.859, 6.793, 23.207], [9.076, 6.808, 13.583], [0.355, 9.23, 23.795], [4.004, 9.157, 16.126], [7.244, 0.624, 18.664], [7.349, 9.233, 23.795], [4.05, 6.307, 19.419], [2.119, 4.618, 21.965], [0.36, 6.789, 23.213], [7.326, 3.737, 20.472], [7.374, 5.605, 21.466], [0.358, 3.671, 20.363], [5.843, 7.206, 17.415], [8.751, 1.957, 14.289], [5.608, 9.713, 21.934], [3.986, 5.675, 17.485], [0.298, 8.902, 19.669], [0.408, 4.368, 18.346], [8.922, 8.062, 19.444], [5.55, 2.708, 20.874], [2.105, 8.044, 23.075], [2.638, 4.298, 17.952], [8.967, 4.473, 18.208], [0.592, 1.113, 20.612], [9.112, 7.137, 21.268], [9.103, 9.708, 21.949], [1.969, 7.885, 19.238], [3.688, 1.648, 16.944], [10.234, 4.516, 13.52], [3.535, 4.17, 15.502], [1.605, 0.521, 13.629], [4.317, 5.112, 13.082], [5.724, 4.555, 11.706], [8.114, 9.264, 12.424], [5.557, 2.599, 17.07], [5.351, 9.243, 13.778], [2.374, 7.907, 15.462], [7.941, 2.701, 12.637], [9.714, 8.687, 13.106], [4.235, 6.595, 15.416], [8.942, 7.332, 17.546], [9.434, 3.17, 11.489], [10.144, 10.182, 14.54], [6.503, 8.358, 12.062], [2.443, 7.112, 17.39], [5.693, 2.033, 18.945], [0.036, 5.76, 14.932]]}, "run_times": ["melt and quench of 2 cells with the learned potential PET-MAD, 64 runs (164 atoms): 3,988 to 5,623 s each on 4 vCPUs (AMD EPYC).", "r²SCAN relaxation, 127 runs (164 atoms): 100 to 1,087 s each on 16 vCPUs (AMD EPYC, Intel Xeon).", "HSE06 single point, 4 runs (164 atoms): 388 to 533 s each on 16 vCPUs (AMD EPYC)."]}